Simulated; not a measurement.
{"material": "amorphous C₇₅H₂₅ at 1.807 g/cm³", "nominal_atomic_percent": {"C": 75.0, "H": 25.0}, "how_its_cells_were_made": "Learned potentials (NEPs) cooled 6 melts of about 120 atoms (starting temperature 4000 K) at 35 to 140 K/ps, at the stated density. Of several coolings of each, the amorphous one of lowest energy was annealed by the learned potential PET-MAD. The amorphous ones were 6 from NEP89. VASP, in r²SCAN+rVV10 without spin, then relaxed each glass's atoms at 0 K. Springs hindered gas molecules from forming while it was hot. The density is an input. So fast a quench leaves far more dangling bonds than a real film has, and the composition may really crystallise or unmix.", "cells": 6, "density": {"method": "It's an input.", "g_per_cm3": 1.81}, "pressure": {"method": "The static pressure at that density, in r²SCAN+rVV10 by our DFT code.", "known_error": "It was within 1.5 GPa of VASP's in 19 films. It depends on the quench, and isn't a prediction of a deposited film's stress.", "gpa": 0.2}, "thermal_conductivity": {"method": "Calculated by the harmonic theory of Allen and Feldman, in r²SCAN+rVV10 without spin, by our plane-wave PAW DFT code. That relaxed each cell's atoms again at its volume, to 0.003 eV/Å, and found its force constants by perturbation theory, at 500 eV and the k-point (¼, ¼, ¼). They were interpolated to 4×4×4 wavevectors. The long-ranged forces of the Born charges are left out in every cell, where the filled and empty levels at that k-point, which may be a defect's, lie within 0.5 eV, and the levels there are smeared by 0.05 eV. A mode's diffusivity sums its couplings to the others by the heat flux, and we gave that sum's delta function a Gaussian's standard deviation of 2.5 to 2.7 meV, which is four spacings of the lower half of the modes. The modes have Bose–Einstein statistics, and the structure is frozen at every temperature. Anharmonicity, the long free paths of sound waves, any electrons' heat and a film's interfaces are left out.", "known_error": "It failed its check, and can read far too low. For 17 films of silicon nitride, silicon and carbon at room temperature, it gave a median 0.7 of the measured value, and 0.4 to 1.0 for eight in ten. It told them apart no better than one constant does. Hydrogenated silicon came out at a third of the measured value, and a bulk diamond-like carbon at under a tenth. Three carbon films read 0.8 to 1.5 at room temperature, and 0.4 to 0.9 at 100 K.", "numerical_tests": "In tests on ten networks' cells, more k-points moved the value at 300 K by 1% or less, and the Born charges' forces by up to 3%. Twice the atoms raised silicon's by 11%. VASP's force constants, with our own sum, agreed within about 1% in one cell.", "cautions": ["Some of these results are doubtful; see the notes after them."], "at_300_k_w_per_m_k": 1.15, "its_standard_error_over_the_cells": 0.04, "by_cell_at_300_k_w_per_m_k": {"1": 1.27, "2": 1.08, "3": 1.21, "4": 1.01, "5": 1.2, "6": 1.16}, "thermal_diffusivity_at_300_k_mm2_per_s": 0.715, "by_temperature_w_per_m_k": {"100 K": 0.359, "150 K": 0.591, "200 K": 0.806, "250 K": 0.995, "300 K": 1.15, "400 K": 1.4, "500 K": 1.56, "600 K": 1.67}, "notes_on_the_results": {"cautions": ["In cells 3, 5 and 6, halving or doubling the Gaussian changes the value at 100 K by 10 to 11%."]}}, "minimum_thermal_conductivity": {"method": "Cahill and Pohl's formula, for comparison, with the speeds of sound from Voigt's averages of VASP's r²SCAN+rVV10 elastic constants. For those a learned potential proposed how the ions follow a strain.", "known_error": "For 17 films, the value at 300 K was a median 0.75 of the measured one, and 0.55 to 1.5 for eight in ten. It told them apart no better than one constant does.", "longitudinal_and_transverse_speeds_km_per_s": [9.27, 5.39], "at_300_k_w_per_m_k": 1.7, "at_high_temperature_w_per_m_k": 2.7}, "thermodynamics": {"method": "Our harmonic sums over the same r²SCAN+rVV10 modes of our DFT code, at constant volume.", "known_error": "They weren't checked against measurements. They leave out anharmonicity, expansion, the glass transition and the configurational entropy.", "heat_capacity_j_per_g_k": {"100 K": 0.196, "150 K": 0.359, "200 K": 0.535, "250 K": 0.715, "300 K": 0.893, "400 K": 1.22, "500 K": 1.48, "600 K": 1.69}, "vibrational_entropy_at_300_k_j_per_k_and_mole_of_atoms": 5.82, "zero_point_energy_mev_per_atom": 199.0}, "vibrations": {"method": "Our sums over the same harmonic r²SCAN+rVV10 modes and Allen–Feldman diffusivities of our DFT code, with the cells pooled. A participation ratio is 1 where all atoms share a mode's energy equally.", "known_error": "They weren't checked against measurements. In four cells of various glasses, VASP's wavenumbers agreed within about 5 cm⁻¹ (root mean square). So small a cell describes the lowest band poorly, and overstates a localised mode's participation ratio.", "columns": ["per cent of the modes", "their mean diffusivity in mm²/s", "per cent of the conductivity at 300 K", "their mean participation ratio at Γ"], "by_wavenumber_per_cm": {"0 to 200": [5.3, 1.122, 24.4, 0.33], "200 to 400": [10.4, 0.847, 31.1, 0.4], "400 to 600": [11.4, 0.729, 22.1, 0.44], "600 to 800": [13.7, 0.586, 14.6, 0.4], "800 to 1000": [12.5, 0.363, 5.1, 0.26], "1000 to 1200": [10.2, 0.277, 1.8, 0.27], "1200 to 1400": [14.7, 0.155, 0.8, 0.23], "1400 to 1600": [11.3, 0.087, 0.2, 0.16], "1600 to 1800": [2.0, 0.031, 0.0, 0.07], "1800 to 2000": [0.1, 0.0, 0.0, 0.02], "2800 to 3000": [1.2, 0.001, 0.0, 0.01], "3000 to 3200": [5.2, 0.002, 0.0, 0.01], "3200 to 3400": [1.9, 0.001, 0.0, 0.01]}}, "run_times": ["r²SCAN+rVV10 relaxation, perturbation theory and Allen–Feldman sums in our DFT code, 6 runs (120 atoms): 464 to 507 s each on 16 vCPUs (AMD EPYC)."]}